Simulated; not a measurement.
{"formula": "VNiSi", "space_group": "Pnma", "property": "surface energy and work function", "of": {"face": "(0 0 1)", "termination": "V, with Si at 0.34 Å beneath it as cut"}, "method": {"name": "r²SCAN on a slab", "program": "dft", "known_error": "In our r²SCAN tests on four faces of Fe and Ni, work functions were 0.25 to 1.0 eV too low, and Fe's mean surface energy matched measurement; other magnets' are untested."}, "notes": ["Those differ slightly, which adds to the error of any difference between the runs, and can by itself fail a check.", "The slab was started in the crystal's magnetic order, and no other was tried at the face.", "The surface stress is rough: in our test on one face of a metal, it went from 0.8 to 1.9 N/m with the mesh and the thickness.", "The moments are sizes, for each element's outermost atoms, however deep those lie. Each is within a sphere whose radius is about 0.4 of its atom's shortest bond, so a change in that bond at the face changes the value by that alone.", "The cut breaks 28.1 V–Ni (2.72 to 2.75 Å), 18.7 V–Si (2.58 Å), 9.4 Ni–Si (2.27 Å) and 9.4 V–V (3.13 Å) bonds per nm², for the two new faces together.", "The slab is bare and stoichiometric. A learned potential (PET-OMat) chose its cut and starting positions, from which r²SCAN relaxed it. A reconstruction may have been missed, and no other thickness was tried.", "The remaining notes are on the crystal's structure and ground state.", "r²SCAN can give a metal moments that are too large, or that the real one lacks, and can choose the wrong order."], "values": {"surface_energy_J_per_m2": 2.55, "work_function_eV": 4.19, "tensile_surface_stress_averaged_over_directions_N_per_m": 2.1, "outer_atoms_move_out_from_slab_middle_A": {"V": -0.13}, "moment_within_spheres_of_topmost_atoms_μB": {"V": 2.0}, "their_moment_within_spheres_in_the_crystal_μB": {"V": 1.33}}, "structure": {"cell": {"a": 5.912, "b": 3.616, "c": 6.841}, "sites": [["V", "4c", 0.0251, 0.25, 0.1755], ["Ni", "4c", 0.145, 0.25, 0.56], ["Si", "4c", 0.2666, 0.25, 0.8748]], "relaxed_in": "r²SCAN", "starting_structure": "a calculated one from the Materials Project", "slab": {"atoms": 24, "thickness_A": 13.7, "surface_cell": {"a": 3.62, "b": 5.91, "gamma": 90.0}}}, "ground_state": {"method": "r²SCAN", "program": "dft", "energy_above_hull_meV_per_atom": 0, "magnetic_order": "antiferromagnetic"}, "run_times": {"this_property": ["The learned potential PET-OMat, first guess at the structure, which DFT may not use (12 atoms): 11 s on 4 vCPUs (AMD EPYC).", "The learned potential PET-OMat, screening and relaxations of candidate slabs, 3 runs (at most 96 atoms): from 39 s (1 face) to 3.3 min (13 faces) on 16 vCPUs, summing to 4.9 min.", "r²SCAN relaxation in a fixed cell, 2 runs (spin-polarised, cell with vacuum, 5 steps): 6 s (24 atoms, 70 k-points) and 10 s (60 atoms, 24 k-points) on one H100 GPU.", "r²SCAN single point, 3 runs (spin-polarised): from 61 s (12 atoms, 1,392 k-points) to 4.3 min (60 atoms, 48 k-points, cell with vacuum) on 16 vCPUs (AMD EPYC), summing to 6.7 min.", "r²SCAN single point (12 atoms, 1,500 k-points, spin-polarised): 14 min on 4 vCPUs (Intel Xeon 6975P-C).", "r²SCAN relaxation in a fixed cell (24 atoms, 60 k-points, spin-polarised, cell with vacuum, 5 steps): 93 s on 16 vCPUs (AMD EPYC).", "r²SCAN single point, 2 runs (spin-polarised): 42 s (12 atoms, 1,320 k-points) and 2.1 min (24 atoms, 120 k-points, cell with vacuum) on 16 vCPUs (AMD EPYC).", "Together these used 5.2 vCPU-hours and 16 s of an H100.", "These runs were for 3 cuts of its faces together."]}}